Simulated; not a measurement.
{"property": "adsorption energy", "adsorbate": "AsH3", "adsorbate_name": "arsine", "adsorbate_formula": "H3As", "surface": "bare monoclinic HfO₂(-111)", "series": ["Adsorption of the hydrides of Ge, As, Se and Br on bare monoclinic HfO₂(-111), changing the element", "Adsorption of the hydrides of group 15 on bare monoclinic HfO₂(-111), changing the element", "Adsorption of the compounds MH3 on bare monoclinic HfO₂(-111), changing the central atom M", "Adsorption of AsH3 on bare oxides, changing the oxide", "Adsorption of AsH3 on monoclinic HfO₂(-111), changing how the surface is ended"], "definition": "The energy of the slab with one adsorbate, less those of the relaxed clean slab and the free adsorbate, so that a negative one means binding. It has no zero-point, thermal or spin–orbit term.", "method": "Plane-wave PAW DFT, with a dipole correction and Gaussian smearing of 0.01 eV, extrapolated to none. r²SCAN+rVV10 relaxed the slabs at a cutoff of 570 eV with the Γ point. rev-vdW-DF2, RPBE-D3, HSE06-D3 and ωB97M-V are self-consistent single points on those structures, at 510 eV (570 for ωB97M-V). D3 is the dftd3 library's, with zero damping for RPBE and Becke–Johnson damping for HSE06. The free adsorbate is in a box, at Γ. The DFT code's cutoffs are the middle of a smooth edge, and its single points have its search for lower electronic states. The slab's runs have no spin, and that with the adsorbate was tested for a magnetic state.", "slab": "The slab was cut from the bulk crystal, with 3 trilayers, of which the lowest is held. Its back is bare and relaxed. Its cell has 72 O and 36 Hf, and one adsorbate on one side, which is 0.76 per nm².", "search": "The learned potential PET-MAD with D3 proposed poses from 80 starts and 48 further moves. DFT took a few steps in 10 trials, and went on to relax 4. The search was for the whole molecule, and didn't look for its reactions, whose products may lie much lower. Starts were put in contact, so a barrier may lie between the gas and a structure here.", "known_errors": "Against 25 measured energies of small molecules on bare MgO, TiO₂ and ZnO, r²SCAN+rVV10 passed our check. It missed them by 0.12 eV on average (20% of their mean), always binding too strongly, and changes between like cases by 0.08 eV (23%). The other methods' errors in the energies were 9% in rev-vdW-DF2, 17% in RPBE-D3, 24% in HSE06-D3 and 19% in ωB97M-V. None of those adsorbates had As, so this case counts as unchecked. In 76 adsorptions of molecules on silicon and, less often, its oxide and nitride, mostly weak ones, the mean differences from our values corrected to CCSD(T) were 8% (0.05 eV) for r²SCAN+rVV10, 10% for rev-vdW-DF2, 12% for ωB97M-V, 15% for RPBE-D3 and 17% for HSE06-D3. In 70 random cases, two searches that were at least as thorough as this one differed by over 0.05 eV in five (by up to 1.2 eV, or about 50%), and in a sixth only one of them found a minimum with the molecule whole. So a lower structure is missed in a few per cent or more. In 25 cases, 1.3 to 2 times the area moved the energy by 0.02 eV on average (1%), and 0.19 at most. In 27 cases on nine crystalline faces, a slab half as thick again moved it by 0.01 eV on average (1%) and 0.08 at most, but on rutile TiO₂(110) the thickness moved it by up to 0.3 eV (12%).", "adsorption_energy_eV": {"r²SCAN+rVV10": -0.64, "rev-vdW-DF2": -0.53, "RPBE-D3": -0.55, "HSE06-D3": -0.76, "ωB97M-V": -0.67}, "agreement": "The 5 functionals agree on the sign. They span 0.23 eV, or 36% of r²SCAN+rVV10's value.", "log10_of_the_desorption_rate_per_s": {"about": "Only an estimate, which takes the binding energy for the barrier. Its prefactor of 1e15 per second is assumed, and could be off by two or three powers of ten. Each 0.1 eV of error in the energy is about another, and r²SCAN+rVV10 mostly binds too strongly, so the true rate is probably higher, and may lie outside the range. A reaction may come first.", "150 °C": {"r²SCAN+rVV10": 7, "range_over_the_functionals": [6, 9]}, "300 °C": {"r²SCAN+rVV10": 9, "range_over_the_functionals": [8, 10]}}, "in_r²SCAN+rVV10": {"geometry": {"about": "A bond here is a distance within 0.4 Å of the sum of two covalent radii, or 0.3 Å with H.", "binding": "Its As is bonded to 1 Hf of the surface.", "bonds_to_the_surface": {"adsorbate As (which had bonds to 3 H) to surface Hf (which had bonds to 6 O)": {"ang": [2.97], "bond_index_ICOBI": [0.31]}}, "height_of_its_lowest_As_over_the_outermost_O_ang": 1.75, "its_most_changed_bonds_free_and_adsorbed_ang": {"As–H": [[1.516, 1.502], [1.516, 1.507], [1.516, 1.509]]}, "angles_free_and_adsorbed_deg": {"at its bonded As": [[91.4, 91.4, 91.5], [95.5, 95.8, 96.2]]}, "largest_move_in_the_slab_but_for_H_ang": {"O": 0.09}, "shortest_distance_to_its_periodic_images_ang": 10.11}, "parts_of_the_energy_eV": {"straining_the_slab": 0.07, "straining_the_adsorbate": 0.04, "joining_the_two_in_those_shapes": -0.75}, "rVV10's_term_within_the_whole_eV": -0.2, "bader_charges_e": {"net_on_the_adsorbate's_atoms": 0.07, "at_its_closest_bonds_before_and_after": {"adsorbate As (which had bonds to 3 H)": [0.75, 0.75], "surface Hf (which had bonds to 6 O)": [2.69, 2.68]}}, "dipole_of_the_free_adsorbate_debye": 0.24, "shift_of_the_vacuum_level_on_adsorption_eV": -0.4, "vibrations": {"about": "Harmonic and unscaled. The slab is fixed but for atoms bonded to the adsorbate (unless 6.5 or more times as heavy as their partner), so some modes are partly the slab's. The zero-point change is with all of it fixed. The adsorbed list has only modes with over 12% of their kinetic energy on the adsorbate. Modes against the surface are rough, and those under 100 cm⁻¹ aren't listed.", "free_per_cm": [2204, 2204, 2187, 1021, 1020, 929], "adsorbed_per_cm": [2267, 2242, 2222, 1009, 1004, 910, 293, 285], "change_of_zero_point_energy_on_adsorption_eV": 0.06}, "structure": {"about": "In Å, from the slab's nearest atom, with z along the outward normal.", "cell_ang": [[11.87, 0.0, 0.0], [-4.945, 11.033, 0.0], [0.0, 0.0, 26.0]], "adsorbate": ["As 0.79 0.31 2.85", "H 0.50 1.57 3.62", "H 0.43 -0.64 3.96", "H 2.27 0.30 3.13"], "nearest_atoms_of_the_slab": ["Hf 0.00 0.00 0.00", "O -0.61 2.10 0.55", "O 2.02 0.57 -0.13", "O 2.11 3.02 1.10", "O 1.25 -1.75 0.17", "O -1.20 -1.57 0.65", "Hf 3.15 -1.22 -0.36", "Hf 3.22 2.24 -0.34", "O 5.07 2.14 0.65", "Hf 0.61 3.93 0.18"]}}, "orbital_levels_from_the_vacuum_eV": {"about": "A thin slab's edges differ from a thick crystal's, and may be those of either face. An empty level within 1.2 eV of the vacuum is left out.", "r²SCAN+rVV10": {"clean_slab_over_the_whole_zone": {"highest_filled": -6.84, "lowest_empty": -2.36}, "free_adsorbate": {"highest_filled": -7.06}, "clean_slab_on_the_mesh": {"highest_filled": -6.86, "lowest_empty": -2.3}, "with_the_adsorbate_on_the_mesh": {"highest_filled": -6.46, "lowest_empty": -1.92, "shares_of_those_on_the_adsorbate": [0.0, 0.03]}}, "HSE06": {"clean_slab_over_the_whole_zone": {"highest_filled": -7.52, "lowest_empty": -1.91}, "free_adsorbate": {"highest_filled": -7.54}, "with_the_adsorbate_on_the_mesh": {"highest_filled": -7.14, "lowest_empty": -1.55, "shares_of_those_on_the_adsorbate": [0.0, 0.14]}}}, "runs_below": "They are those on the slab with its adsorbate, and any that ran out of memory. The references' had like inputs, and are left out with their warnings. The first steps were stopped after six on purpose, which the DFT code can call a failure.", "run_times": ["search for poses with the learned potential PET-MAD-S 1.6.0 and D3 (112 atoms): 1,259 s on 16 vCPUs (AMD EPYC).", "r²SCAN+rVV10 first steps from several poses in the DFT code, 3 runs (112 atoms): 280 to 557 s each on 8 vCPUs (AMD EPYC).", "r²SCAN+rVV10 relaxation, 4 runs (112 atoms): 94 to 320 s each on 8 vCPUs (AMD EPYC).", "r²SCAN+rVV10 forces at displaced structures, for vibrations, in the DFT code (112 atoms): 1,402 s on 8 vCPUs (AMD EPYC).", "r²SCAN+rVV10 single point, 2 runs (112 atoms): 323 to 446 s each on 8 vCPUs (AMD EPYC).", "rev-vdW-DF2 and RPBE single points (112 atoms): 77 s on 8 vCPUs (AMD EPYC).", "HSE06 single point (112 atoms): 16 s on one H200.", "ωB97M-V single point (112 atoms): 32 s on one H200."]}